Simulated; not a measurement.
{"formula": "Cu3Ag", "space_group": "Pm-3m", "property": "barrier to an atom's migration", "of": {"atom": "Cu", "mechanism": "interstitial", "path": "the easiest"}, "method": {"name": "r²SCAN in a supercell, on paths from nudged elastic bands in the learned potential PET-MAD", "program": "The DFT code, with UPET 0.3.1 and ASE 3.30 for the paths"}, "notes": ["The barrier is the least energy, above the lowest form of one isolated interstitial, at which the hops that were found join into an endless path. The energy to make the interstitial, its binding to other defects, and zero-point motion are left out.", "The supercell has 64 atoms and repeats every 10.5 Å, with the crystal's lattice held. The interstitial is neutral, since the crystal is a metal.", "The potential's own values, the hops' lengths, the neighbours at the saddle and the size corrections come from structures that the learned potential PET-MAD relaxed and DFT didn't. The potential was trained on r²SCAN.", "Each energy has its own size correction, for the strain between the defect and its periodic copies, which the potential finds in a cell of 256 atoms.", "The search follows a limited number of forms and hops, and can miss a lower path.", "Fixed settings of the search for hops, unless a run says otherwise: BFGS relaxes the defect's forms to 0.015 eV/Å or for 150 steps, whichever comes first. A band starts with 5 to 9 images between its ends, and has springs of 1 eV/Å² and the improved tangent. FIRE moves it to 0.3 eV/Å or for 25 steps, and then, with its top image climbing and looser limits for the others, to 0.04 eV/Å or for 80 steps. A band that passes a resting place is split there. A top image that hasn't settled is then moved on its own, by BFGS. A hop is given up if its ends relax to other places, if over 0.12 eV/Å is left on its top image, or if an atom jumps over 2.2 Å between images. In a larger cell BFGS relaxes each form and saddle to 0.01 eV/Å or for 110 steps, with a saddle kept from moving along its band. Any band still running 120 minutes into the search is stopped, and so is any relaxation at 180 minutes.", "Fixed settings of DFT's correction of a hop: it takes up to 10 quasi-Newton steps, which start from the potential's force constants and move no atom over 0.2 Å. They end once the next is predicted to change the energy by under 0.02 eV, or 0.06 after the last that is allowed, and that change is added. A saddle whose first forces reach 0.15 eV/Å (rms) is also tested by a step off it, if any step is left."], "caution": "The crystal's structure or ground state is in some doubt; see the notes after the results.", "values": {"barrier_eV": 0.16, "path_crosses_the_crystal": "in all three directions", "hops_calculated_in_DFT": [{"between": "form A and form B", "length_Å": 1.14, "direction": "along ⟨100⟩", "saddle_above_the_lowest_form_eV": 0.16}], "energy_above_the_lowest_form_eV": {"form A": 0.0, "form B": 0.05}, "neighbours_of_the_atom_that_moves_farthest": {"at_the_limiting_saddle": "5 Cu at 2.29 to 2.39 Å and 4 Ag at 2.64 Å", "nearest_other_atom_there": "Cu at 3.13 Å"}, "size_correction_in_the_barrier_eV": 0.09, "by_the_learned_potential_alone": {"barrier_eV": 0.12, "energies_along_the_limiting_hop_without_size_correction_eV": [0.0, 0.01, 0.01, 0.02, 0.02, 0.02, 0.02], "limiting_hop_bows_by_Å": 0.0}}, "structure": {"cell": {"a": 3.727}, "sites": [["Cu", "3c", 0, 0.5, 0.5], ["Ag", "1a", 0, 0, 0]], "relaxed_in": "r²SCAN", "starting_structure": "an ordered model of a disordered alloy, made by putting other elements into a structure from the Materials Project or the Crystallography Open Database and relaxing it with the learned potential PET-OMat"}, "ground_state": {"method": "r²SCAN", "program": "dft", "energy_above_hull_meV_per_atom": 101, "magnetic_order": "none"}, "notes_on_the_results": {"notes": ["As the potential relaxes it, without DFT, the interstitial can rest in several forms. Form A is a pair of Cu atoms 2.23 Å apart, in place of one on a site of Cu. Form B, which is 0.02 eV higher, is at (0.44, 0.49, 0.50), with 6 Cu at 2.27 to 2.38 Å and 8 Ag at 2.99 to 3.39 Å.", "For the lowest interstitial, the limiting saddle and the other form, DFT's energy is that of a structure which the potential relaxed and DFT didn't, since DFT's forces on it were already small. As the potential relaxes it, form B has equivalent places 0.6 Å apart, which the search counts as one. No saddle was sought for the step between them, so if the path needs that step, the barrier may be higher.", "On the potential's interstitial and saddle, r²SCAN found forces of 0.03 eV/Å (rms), so small that the energy to be gained by relaxing was only estimated.", "In the supercell the potential has 0.02 eV for the saddle that limits its own easiest path, and on the same structures, with no atom moved, a second potential, PET-OMat, has 0.05 eV.", "The remaining notes are on the crystal's structure and ground state.", "Another structure of this formula, one from OQMD in space group P4/nmm, lies 43 meV per atom below the crystal."]}, "run_times": {"this_property": ["The learned potential PET-MAD, relaxations and nudged elastic bands for an interstitial's hops (65 atoms, at least 1 path, minima and saddles relaxed again with 257 atoms): 79 s on 16 vCPUs (Intel Xeon).", "The learned potential PET-MAD, finite-difference Hessian to precondition DFT's steps, 3 runs (65 atoms): 44 to 49 s each on 4 vCPUs (Intel Xeon), summing to 2.3 min.", "r²SCAN single point, 3 runs (65 atoms, 4×4×4 k-mesh): 66 s to 2.1 min each on 16 vCPUs (AMD EPYC), summing to 5.1 min.", "Together these used 1.9 vCPU-hours."]}}